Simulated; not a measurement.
{"formula": "ScPt6Sb", "space_group": "P4/mmm", "property": "electric field gradients and quadrupole couplings", "method": {"name": "r²SCAN", "program": "dft", "known_error": "These runs use's own PAW data, which differ from the ground state's."}, "notes": ["The gradients are for atoms at rest. Vzz is the tensor's principal value of largest size. A coupling is the size of eQVzz/h, for the isotope's tabulated quadrupole moment Q (Stone, IAEA, INDC(NDS)-0833, 2021). A site's number counts its element's sites in the structure's order.", "Spin–orbit coupling is left out, which can move the gradients at and beside Pt and Sb. In our tests it moved some heavy elements' by next to nothing, and Bi's in Bi₂Se₃ by over half."], "caution": "Some of these results are doubtful; see the notes after them.", "structure": {"cell": {"a": 3.999, "c": 8.092}, "sites": [["Sc", "1a", 0, 0, 0], ["Pt", "1c", 0.5, 0.5, 0], ["Pt", "1d", 0.5, 0.5, 0.5], ["Pt", "4i", 0, 0.5, 0.2449], ["Sb", "1b", 0, 0, 0.5]], "relaxed_in": "r²SCAN", "starting_structure": "a calculated one from the Alexandria database"}, "values": {"sites": {"Sc": {"Vzz_1e21_V_per_m2": 0.15, "asymmetry": 0.0, "isotope": "45Sc", "quadrupole_coupling_size_MHz": 0.791, "highest_NQR_line_MHz": 0.169}, "Pt1": {"Vzz_1e21_V_per_m2": -9.82, "asymmetry": 0.0, "Vzz_axis": "along c"}, "Pt2": {"Vzz_1e21_V_per_m2": -22.2, "asymmetry": 0.0, "Vzz_axis": "along c"}, "Pt3": {"Vzz_1e21_V_per_m2": -15.2, "asymmetry": 0.1, "Vzz_axis": "at right angles to c"}, "Sb": {"Vzz_1e21_V_per_m2": 3.12, "asymmetry": 0.0, "isotope": "121Sb", "quadrupole_coupling_size_MHz": 40.9, "highest_NQR_line_MHz": 12.3}}}, "ground_state": {"method": "r²SCAN", "program": "dft", "energy_above_hull_meV_per_atom": 60, "magnetic_order": "none"}, "notes_on_the_results": {"notes": ["By Löwdin's projections in the DFT code, Pt1's d orbitals hold 9.01 electrons, and dxy + dx²−y² − (dxz + dyz)/2 − dz² is +0.02, with z along the axis of Vzz; Pt2's d orbitals hold 9.10 electrons, and dxy + dx²−y² − (dxz + dyz)/2 − dz² is −0.02, with z along the axis of Vzz; Pt3's d orbitals hold 9.06 electrons, and dxy + dx²−y² − (dxz + dyz)/2 − dz² is +0.02, with z along the axis of Vzz. These counts move charge from anions to cations, so they compare only between sites with like neighbours, and to about 0.03 electron. A positive imbalance makes Vzz more positive, but uneven p orbitals, which aren't counted, often outweigh it.", "The gradient at Pt1, Pt2 and Pt3 is what is left of large parts that cancel.", "At Sc and Sb, a coarser mesh of k-points may change the gradient by up to a quarter, or by 0.04 × 10²¹ V/m² where it is small.", "We haven't compared a gradient at Pt1, Pt2 and Pt3 with measurement, so the known error doesn't cover it."]}, "run_times": {"this_property": ["r²SCAN single point with electric field gradients (8 atoms, 3,072 k-points): 53 s on 4 vCPUs (Intel Xeon).", "r²SCAN single point with electric field gradients on a coarser k-mesh as a check (8 atoms, 1,440 k-points): 2.9 min on 4 vCPUs (Intel Xeon).", "r²SCAN single point (8 atoms, 648 k-points): 26 s on 4 vCPUs (AMD EPYC).", "Together these used 17 vCPU-minutes."]}}